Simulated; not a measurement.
{"formula": "Mg2SnO4", "space_group": "Imma", "property": "phonon spectrum", "method": {"name": "harmonic phonons by finite displacements in r²SCAN", "program": "The DFT code for the forces and phonopy 4.13 for the interpolation, with our own scripts for the force constants and sums", "known_error": "In our tests of r²SCAN on insulators without moments, the highest optical frequency at Γ, without any longitudinal shift, was typically 1.3% from the measured one (91 crystals) and the entropy at 298 K 1.2% (62), with nine in ten within about 6 and 4%, but one soft polar mode was 30% too low."}, "notes": ["The force constants are from frozen waves at 5 distinct wavevectors, on a superlattice that is at least 12 Å across.", "The LO–TO splitting is from Born charges and ε∞ found by perturbation theory with r²SCAN.", "The optical frequencies at Γ are without the shift of the longitudinal modes.", "The sums over the modes are given whether or not the crystal survives to each temperature, and leave out anharmonicity and thermal expansion.", "An instability between the calculated wavevectors could be missed, as could a weak one to a uniform strain.", "The Debye temperature is that of a Debye spectrum with the same mean frequency, and can lie far from the usual one, which rests on the sound waves.", "The dispersion's lines are in the reciprocal axes of the conventional cell, and run from Γ up to the wave that doubles the primitive cell. A point with * is interpolated, which is least sure for the lowest branches, and can make a real mode imaginary. At ζ = 0 the longitudinal modes have their shift for that direction.", "Wavevectors q are in the reciprocal axes of the conventional cell.", "The values leave out spin–orbit coupling.", "The remaining notes are on the crystal's structure and ground state.", "The gap in r²SCAN is typically 20 to 30% too narrow, by our tests."], "caution": "The crystal's structure or ground state is in some doubt; see the notes after the results.", "structure": {"cell": {"a": 6.046, "b": 6.216, "c": 8.596}, "sites": [["Mg", "4c", 0.25, 0.25, 0.25], ["Mg", "4e", 0, 0.25, 0.6371], ["Sn", "4a", 0, 0, 0], ["O", "8h", 0, 0.0181, 0.2357], ["O", "8i", 0.2334, 0.25, 0.0037]], "relaxed_in": "r²SCAN", "starting_structure": "a calculated one from the Materials Project"}, "values": {"has_imaginary_modes": false, "highest_frequency_cm-1": 724, "optical_frequencies_at_gamma_cm-1": [123, 130, 166, 208, 224, 254, 260, 267, 272, 276, 295, 299, 341, 374, 389, 395, 397, 398, 400, 403, 405, 406, 415, 425, 470, 471, 475, 486, 500, 513, 520, 527, 538, 546, 579, 591, 622, 630, 656], "highest_longitudinal_frequency_at_gamma_cm-1": 724, "frequencies_at_zone_boundary_cm-1": {"q = (1/2, 0, 1/2)": [86, 90, 118, 164, 169, 189, 191, 222, 226, 261, 279, 304, 319, 330, 339, 341, 355, 370, 374, 374, 389, 391, 409, 410, 419, 420, 436, 460, 493, 496, 502, 513, 523, 528, 540, 541, 577, 596, 606, 609, 677, 684], "q = (0, 1/2, 1/2)": [98, 107, 118, 125, 152, 194, 218, 234, 260, 264, 282, 296, 303, 308, 315, 324, 346, 355, 359, 362, 385, 395, 417, 435, 441, 445, 453, 461, 481, 490, 492, 503, 523, 529, 542, 549, 559, 579, 637, 644, 668, 671], "q = (0, 0, 1)": [112, 120, 149, 152, 175, 191, 196, 238, 269, 281, 284, 286, 289, 292, 316, 328, 329, 355, 359, 381, 389, 404, 419, 420, 434, 434, 453, 461, 487, 501, 502, 518, 522, 530, 552, 554, 590, 606, 606, 627, 628, 697], "q = (1/2, 1/2, 0)": [119, 119, 135, 135, 197, 197, 236, 236, 247, 247, 284, 284, 292, 292, 349, 349, 356, 356, 366, 366, 386, 386, 406, 406, 431, 431, 460, 460, 477, 477, 517, 517, 534, 534, 558, 558, 588, 588, 621, 621, 658, 658]}, "dispersion_cm-1": {"(ζ, 0, 0)": {"ζ = 0": [0, 0, 0, 123, 130, 167, 208, 224, 254, 260, 272, 276, 282, 295, 299, 341, 378, 389, 395, 397, 400, 403, 405, 406, 415, 425, 470, 471, 471, 475, 486, 500, 513, 520, 527, 546, 579, 591, 622, 630, 656, 686], "ζ = 1/2*": [82, 113, 136, 137, 154, 206, 208, 222, 234, 240, 273, 284, 324, 331, 336, 355, 359, 366, 366, 377, 396, 406, 406, 411, 414, 421, 425, 465, 485, 492, 494, 522, 523, 539, 540, 549, 581, 590, 612, 628, 659, 679], "ζ = 1": [112, 120, 149, 152, 175, 191, 196, 238, 269, 281, 284, 286, 289, 292, 316, 328, 329, 355, 359, 381, 389, 404, 419, 420, 434, 434, 453, 461, 487, 501, 502, 518, 522, 530, 552, 554, 590, 606, 606, 627, 628, 697]}, "(0, ζ, 0)": {"ζ = 0": [0, 0, 0, 123, 131, 166, 210, 224, 254, 260, 267, 272, 276, 295, 299, 341, 374, 389, 395, 397, 398, 400, 403, 405, 406, 417, 471, 471, 475, 486, 500, 513, 520, 527, 538, 546, 577, 579, 622, 630, 656, 686], "ζ = 1/2*": [93, 119, 121, 145, 156, 191, 193, 250, 255, 261, 273, 291, 293, 298, 326, 339, 347, 357, 363, 379, 380, 401, 410, 413, 431, 444, 465, 466, 472, 485, 506, 506, 525, 527, 528, 555, 588, 598, 629, 642, 660, 662], "ζ = 1": [112, 120, 149, 152, 175, 191, 196, 238, 269, 281, 284, 286, 289, 292, 316, 328, 329, 355, 359, 381, 389, 404, 419, 420, 434, 434, 453, 461, 487, 501, 502, 518, 522, 530, 552, 554, 590, 606, 606, 627, 628, 697]}, "(0, 0, ζ)": {"ζ = 0": [0, 0, 0, 123, 130, 166, 208, 226, 254, 260, 267, 272, 277, 295, 299, 341, 374, 389, 397, 398, 399, 400, 403, 405, 415, 425, 468, 471, 475, 486, 486, 513, 513, 520, 527, 538, 546, 591, 616, 622, 656, 724], "ζ = 1/2*": [77, 86, 121, 138, 152, 158, 207, 232, 247, 251, 273, 292, 294, 297, 321, 333, 359, 373, 382, 388, 390, 401, 407, 416, 423, 430, 450, 469, 485, 500, 505, 512, 514, 524, 537, 537, 559, 585, 618, 622, 656, 709], "ζ = 1": [112, 120, 149, 152, 175, 191, 196, 238, 269, 281, 284, 286, 289, 292, 316, 328, 329, 355, 359, 381, 389, 404, 419, 420, 434, 434, 453, 461, 487, 501, 502, 518, 522, 530, 552, 554, 590, 606, 606, 627, 628, 697]}}, "density_of_states": {"bin_width_cm-1": 40, "percent_of_modes": [0, 1, 3, 6, 4, 6, 6, 7, 8, 10, 11, 5, 9, 9, 5, 4, 4, 1, 0]}, "mean_frequency_cm-1": 389, "mean_frequency_by_element_cm-1": {"Mg": 335, "Sn": 216, "O": 459}, "debye_temperature_of_the_mean_frequency_K": 746, "widest_gap_cm-1": 0, "zero_point_energy_meV_per_atom": 72.3, "vibrational_free_energy_meV_per_atom": {"50 K": 72, "100 K": 71, "200 K": 65, "298 K": 53, "600 K": -21, "1000 K": -174}, "vibrational_entropy_J_per_K_mol_atoms": {"50 K": 0.5, "100 K": 2.7, "200 K": 9.1, "298 K": 15.6, "600 K": 30.4, "1000 K": 42.5}, "isochoric_heat_capacity_J_per_K_mol_atoms": {"50 K": 1.4, "100 K": 5.4, "200 K": 13.8, "298 K": 18.4, "600 K": 23.0, "1000 K": 24.2}, "isochoric_specific_heat_at_298_K_J_per_g_K": 0.558, "mean_on_site_force_constant_N_per_m": {"Mg": 179, "Sn": 462, "O": 215}, "rms_displacement_along_one_axis_at_298_K_Å": {"Mg": 0.071, "Sn": 0.058, "O": 0.07}, "rms_displacement_along_one_axis_at_0_K_Å": {"Mg": 0.049, "Sn": 0.03, "O": 0.052}, "rms_displacement_by_axis_at_298_K_Å": {"Mg": {"a": 0.071, "b": 0.072, "c": 0.071}, "Sn": {"a": 0.064, "b": 0.051, "c": 0.057}, "O": {"a": 0.072, "b": 0.069, "c": 0.07}}}, "ground_state": {"method": "r²SCAN", "program": "dft", "energy_above_hull_meV_per_atom": 10, "magnetic_order": "none"}, "notes_on_the_results": {"notes": ["The zone's boundary is listed only where a wave doubles the cell. The softest mode there has 66% of its kinetic energy on Sn, 22% on O and 12% on Mg.", "The spectrum has no gap wider than 6 cm⁻¹.", "The remaining notes are on the crystal's structure and ground state.", "The crystal lies 10 meV per atom above another structure of this formula, one from Alexandria in space group P4_122."]}, "run_times": {"this_property": ["r²SCAN single point, 19 runs (14 atoms, 128 k-points): 12 to 34 s each on 4 vCPUs (AMD EPYC), summing to 8.9 min.", "r²SCAN single point, 46 runs (28 atoms, 64 k-points): 14 to 27 s each on 16 vCPUs (AMD EPYC), summing to 14 min.", "r²SCAN DFPT permittivity and Born charges with their ground state (14 atoms, 4×4×4 k-mesh, further k-points of its own for the field's response): 10 s on 16 vCPUs (AMD EPYC).", "phonopy, phonon spectrum and thermal properties from given force constants (14 atoms): 5 s on 4 vCPUs (AMD EPYC).", "phonopy, phonon density of states from given force constants (14 atoms): 3 s on 4 vCPUs (AMD EPYC).", "phonopy, phonon dispersion from given force constants (14 atoms): 2 s on 4 vCPUs (AMD EPYC).", "Together these used 4.3 vCPU-hours."]}}